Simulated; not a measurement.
{"formula": "ZnS", "space_group": "P3m1", "property": "Bader charges", "method": {"name": "r²SCAN, with Bader's analysis of the density", "program": "our DFT code", "known_error": "In our tests on over 100 crystals, our DFT code's and VASP's mean charges of an element differed by 0.01 e in the median, and by about 0.3 e at most, in perchlorates, where our DFT code's match a calculation with all the electrons."}, "notes": ["A Bader charge is not an oxidation state: in a salt it's usually smaller, and in an alloy it also counts how the atoms share the space.", "Our own script averages the atoms' charges, and gives any maximum of the density on a bond between two like atoms of a non-metal or metalloid to those atoms.", "The remaining notes are on the crystal's structure and ground state.", "The gap in r²SCAN is typically 20 to 30% too narrow, by our tests."], "values": {"mean_charges_e": {"Zn": 0.97, "S": -0.97}, "mean_basin_volumes_Å3": {"Zn": 13.1, "S": 26.0}}, "structure": {"cell": {"a": 3.81, "c": 62.287}, "sites": [["Zn", "1a", 0, 0, 0], ["Zn", "1a", 0, 0, 0.1001], ["Zn", "1a", 0, 0, 0.2001], ["Zn", "1a", 0, 0, 0.3002], ["Zn", "1a", 0, 0, 0.45], ["Zn", "1a", 0, 0, 0.5501], ["Zn", "1a", 0, 0, 0.6502], ["Zn", "1a", 0, 0, 0.8], ["Zn", "1b", "1/3", "2/3", 0.05], ["Zn", "1b", "1/3", "2/3", 0.2501], ["Zn", "1b", "1/3", "2/3", 0.4001], ["Zn", "1b", "1/3", "2/3", 0.6001], ["Zn", "1b", "1/3", "2/3", 0.7501], ["Zn", "1b", "1/3", "2/3", 0.9], ["Zn", "1c", "2/3", "1/3", 0.1501], ["Zn", "1c", "2/3", "1/3", 0.3501], ["Zn", "1c", "2/3", "1/3", 0.5001], ["Zn", "1c", "2/3", "1/3", 0.7001], ["Zn", "1c", "2/3", "1/3", 0.85], ["Zn", "1c", "2/3", "1/3", 0.9501], ["S", "1a", 0, 0, 0.0626], ["S", "1a", 0, 0, 0.1627], ["S", "1a", 0, 0, 0.2627], ["S", "1a", 0, 0, 0.4126], ["S", "1a", 0, 0, 0.5126], ["S", "1a", 0, 0, 0.6127], ["S", "1a", 0, 0, 0.7626], ["S", "1a", 0, 0, 0.9625], ["S", "1b", "1/3", "2/3", 0.0125], ["S", "1b", "1/3", "2/3", 0.2126], ["S", "1b", "1/3", "2/3", 0.3626], ["S", "1b", "1/3", "2/3", 0.5626], ["S", "1b", "1/3", "2/3", 0.7126], ["S", "1b", "1/3", "2/3", 0.8625], ["S", "1c", "2/3", "1/3", 0.1126], ["S", "1c", "2/3", "1/3", 0.3127], ["S", "1c", "2/3", "1/3", 0.4625], ["S", "1c", "2/3", "1/3", 0.6626], ["S", "1c", "2/3", "1/3", 0.8125], ["S", "1c", "2/3", "1/3", 0.9126]], "relaxed_in": "r²SCAN", "starting_structure": "a calculated one from the Materials Project"}, "ground_state": {"method": "r²SCAN", "program": "our DFT code", "energy_above_hull_meV_per_atom": 0, "magnetic_order": "none"}, "run_times": {"this_property": ["Our DFT code, r²SCAN single point with Bader charges (40 atoms, 100 k-points): 30 s on 16 vCPUs (AMD EPYC)."]}}